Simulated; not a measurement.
{"material": "amorphous Zn₅₅Sn₃₀Ga₁₅ oxide", "family": "amorphous oxide semiconductors", "design": {"base": "Zn", "second": "Sn", "second_percent": 30, "third": "Ga", "third_percent": 15, "fourth": null, "fourth_percent": 0}, "nominal_atomic_percent": {"Ga": 6.32, "O": 57.89, "Sn": 12.63, "Zn": 23.16}, "method": "One cell of this glass, which learned potentials quenched from the melt and DFT then relaxed. One cell's values scatter about the glass's. Springs kept the hot anions from pairing. So fast a quench leaves more disorder than a real glass has, and the composition may really crystallise or unmix. VASP then calculated the cells in r²SCAN+rVV10 at one k-point, without spin. A cell counts as relaxed if no force is over 0.15 eV/Å. A learned potential proposes how the ions follow a strain or a field, and directions in which it slides are pinned. That can leave one cell's modulus a fifth too high. The moduli are Voigt's averages, an upper bound. Neighbours are counted within 1.32 times the cation's usual distance to its three nearest anions, and their means are over the cations. The mean bond length averages each kind of bond's median. The formation energy is from the elements' crystals and molecules, whose runs had their own cutoff and k-meshes, with no correction. The electrons' responses are plain r²SCAN's. ε∞ is from our DFT code, by perturbation theory on a 3×3×3 mesh, with the cells as VASP had relaxed them. The ions' part of κ is VASP's, with Born charges from a finite field at one k-point. The spectrum is VASP's, of independent electrons on a 3×3×3 mesh, with the empty bands raised by HSE06's shift. Tauc's line is fitted where α is 30,000 to 200,000 per cm, and no gap is given where it ends well below the cells' lowest transitions. The index is at 633 nm, from our DFT code's ε∞, with that spectrum's dispersion.", "check_against_measurements": {"summary": "Against measurements on dense films and bulk glasses of oxides and oxynitrides, this method's mean error, and its root-mean-square error in a change, were: density 1% low and 5% (45 cases); Young's modulus 18% low and 21% (29 cases); index 1% high and 3% (34 cases); dielectric constant κ 3% low and 37% (76 cases); Tauc gap 13% low and 23% (31 cases, and 1 with no value). Over amorphous materials of all sorts, they were 1% high and 2% for 50 bond lengths, and 1% high and 13% for 53 coordination numbers. No formation energy or thermal conductivity was compared. Those cases had ε∞ from VASP's finite field at one k-point, so the index and κ with our DFT code's ε∞ haven't been compared with measurements.", "properties": {"density": {"bar": "met", "least_change_taken_as_resolved": "12%"}, "Young's modulus": {"bar": "missed, with an error in a change of 21% (23% among films), against a bar of 11% and 64% for predicting no change", "least_change_taken_as_resolved": "26%"}, "refractive index": {"bar": "missed, with an error in a change of 4.1% among films, against a bar of 3.5% and 19% for predicting no change", "least_change_taken_as_resolved": "7%"}, "dielectric constant κ": {"bar": "missed, with an error in a change of 37% (45% among films), against a bar of 15% and 90% for predicting no change", "least_change_taken_as_resolved": "57%"}, "mean bond length": {"bar": "missed, with an error in a change of 2.7% among films, against a bar of 2% and 22% for predicting no change", "least_change_taken_as_resolved": "4%"}, "mean coordination number": {"bar": "missed, with an error in a change of 13% (15% among films), against a bar of 10% and 69% for predicting no change", "least_change_taken_as_resolved": "17%"}}}, "atoms_in_the_cell": {"Ga": 6, "O": 58, "Sn": 13, "Zn": 23}, "density_g_per_cm3": 5.96, "youngs_modulus_gpa": 93.974, "mean_coordination": 4.952, "mean_bond_length_angstrom": 2.02, "formation_energy_ev_per_atom": -1.697, "static_dielectric_constant": 13.954, "refractive_index": 2.098, "bulk_modulus_gpa": 112.026, "shear_modulus_gpa": 34.544, "electronic_dielectric_constant": 4.161, "hse06_gap_between_levels_at_gamma_ev": 2.149, "failures": [], "structure_from_the_learned_potential": {"cubic_cell_side_angstrom": 10.715, "positions_angstrom": {"Ga": [[8.145, 7.936, 9.046], [1.084, 3.318, 0.067], [5.001, 1.805, 4.79], [3.713, 7.695, 8.756], [1.185, 10.351, 6.616], [4.791, 2.837, 9.183]], "O": [[0.121, 9.831, 8.004], [3.414, 0.738, 4.38], [8.612, 4.13, 9.659], [4.308, 0.687, 1.676], [4.701, 8.774, 1.739], [0.818, 4.689, 9.402], [3.93, 5.881, 9.175], [8.886, 1.853, 7.593], [4.163, 8.196, 4.344], [5.197, 6.015, 1.389], [10.396, 3.436, 1.296], [6.723, 8.391, 5.572], [4.911, 8.51, 9.886], [8.382, 0.423, 2.571], [10.145, 5.996, 1.226], [0.605, 3.257, 6.745], [4.48, 0.919, 9.297], [9.337, 2.968, 4.344], [3.131, 3.328, 8.417], [6.481, 2.969, 5.186], [3.734, 3.135, 5.422], [1.474, 8.67, 5.982], [6.253, 5.719, 5.434], [1.857, 7.259, 8.619], [4.919, 3.492, 0.162], [2.381, 9.835, 10.658], [0.688, 0.88, 5.332], [10.584, 9.159, 0.986], [3.646, 5.658, 6.452], [7.75, 5.298, 2.343], [5.592, 0.79, 6.453], [0.36, 2.083, 9.41], [9.369, 7.916, 6.253], [7.808, 7.967, 0.164], [8.188, 8.52, 2.762], [7.14, 6.681, 8.094], [2.539, 0.667, 7.303], [2.002, 6.726, 0.803], [5.213, 2.802, 2.808], [6.608, 10.564, 0.628], [9.412, 0.404, 10.54], [8.257, 0.137, 5.626], [2.192, 9.419, 3.005], [0.84, 5.882, 6.62], [1.062, 4.309, 4.021], [0.422, 0.997, 2.239], [2.352, 4.176, 1.254], [5.967, 0.18, 3.748], [0.34, 7.065, 3.412], [6.04, 3.454, 7.969], [4.224, 8.645, 7.302], [2.864, 6.142, 3.464], [2.174, 1.772, 0.265], [7.75, 9.614, 8.474], [9.871, 7.284, 9.009], [7.7, 2.777, 1.676], [8.898, 5.758, 4.588], [8.955, 4.64, 6.949]], "Sn": [[1.255, 5.546, 2.353], [9.133, 6.794, 2.803], [10.401, 4.589, 5.461], [9.5, 2.13, 2.506], [0.265, 7.776, 7.376], [8.545, 9.689, 1.026], [2.355, 5.212, 7.989], [0.685, 0.25, 0.326], [4.188, 9.93, 3.323], [9.97, 3.426, 8.347], [4.47, 10.211, 0.082], [6.413, 1.255, 2.065], [7.811, 6.77, 6.144]], "Zn": [[0.442, 6.63, 10.258], [4.316, 10.554, 7.487], [9.567, 1.45, 5.668], [4.913, 7.434, 5.939], [2.0, 7.867, 4.336], [6.962, 9.932, 6.766], [5.188, 4.293, 6.339], [1.521, 0.401, 3.674], [7.102, 2.029, 6.795], [5.964, 7.62, 0.596], [9.233, 0.139, 8.556], [3.668, 5.409, 0.3], [2.178, 2.199, 6.055], [2.909, 4.787, 4.811], [7.398, 4.334, 4.184], [4.48, 6.998, 2.849], [3.647, 2.574, 1.478], [7.684, 9.753, 4.214], [7.302, 4.82, 8.484], [1.741, 8.523, 1.357], [6.093, 4.27, 1.662], [2.295, 1.608, 8.948], [8.808, 4.526, 0.773]]}}, "structure_relaxed_by_dft": {"cubic_cell_side_angstrom": 10.697, "positions_angstrom": {"Ga": [[8.12, 7.925, 9.025], [1.084, 3.298, 0.07], [5.003, 1.811, 4.775], [3.707, 7.681, 8.747], [1.178, 10.35, 6.606], [4.79, 2.824, 9.17]], "O": [[0.129, 9.826, 8.018], [3.398, 0.745, 4.369], [8.586, 4.106, 9.653], [4.3, 0.683, 1.671], [4.705, 8.761, 1.734], [0.811, 4.675, 9.39], [3.927, 5.861, 9.164], [8.876, 1.861, 7.581], [4.154, 8.185, 4.344], [5.191, 5.997, 1.387], [10.398, 3.453, 1.325], [6.712, 8.385, 5.553], [4.926, 8.49, 9.863], [8.367, 0.421, 2.571], [10.126, 5.994, 1.221], [0.611, 3.268, 6.742], [4.478, 0.909, 9.271], [9.32, 2.979, 4.332], [3.12, 3.325, 8.416], [6.491, 2.971, 5.19], [3.734, 3.143, 5.413], [1.457, 8.665, 5.964], [6.226, 5.719, 5.405], [1.848, 7.245, 8.615], [4.932, 3.451, 0.182], [2.39, 9.796, 10.619], [0.68, 0.898, 5.316], [10.569, 9.118, 0.959], [3.636, 5.656, 6.451], [7.736, 5.29, 2.35], [5.58, 0.789, 6.434], [0.35, 2.063, 9.391], [9.34, 7.921, 6.269], [7.803, 7.946, 0.17], [8.176, 8.508, 2.759], [7.105, 6.674, 8.07], [2.537, 0.684, 7.282], [1.999, 6.698, 0.801], [5.212, 2.791, 2.829], [6.603, 10.559, 0.613], [9.39, 0.411, 10.532], [8.24, 0.145, 5.615], [2.187, 9.404, 2.994], [0.837, 5.883, 6.604], [1.065, 4.291, 4.019], [0.413, 0.978, 2.213], [2.366, 4.153, 1.257], [5.958, 0.175, 3.735], [0.338, 7.038, 3.419], [6.033, 3.449, 7.953], [4.198, 8.633, 7.281], [2.863, 6.123, 3.444], [2.171, 1.744, 0.26], [7.72, 9.614, 8.473], [9.844, 7.255, 8.983], [7.697, 2.771, 1.663], [8.887, 5.763, 4.591], [8.937, 4.645, 6.948]], "Sn": [[1.246, 5.516, 2.348], [9.118, 6.783, 2.799], [10.385, 4.591, 5.453], [9.489, 2.124, 2.502], [0.267, 7.771, 7.367], [8.531, 9.673, 1.023], [2.345, 5.2, 7.98], [0.686, 0.228, 0.299], [4.178, 9.913, 3.322], [9.957, 3.429, 8.339], [4.475, 10.19, 0.073], [6.399, 1.255, 2.056], [7.79, 6.764, 6.125]], "Zn": [[0.432, 6.643, 10.247], [4.301, 10.536, 7.464], [9.546, 1.458, 5.659], [4.898, 7.404, 5.936], [1.996, 7.849, 4.329], [6.946, 9.921, 6.753], [5.183, 4.292, 6.331], [1.513, 0.409, 3.656], [7.089, 2.021, 6.8], [5.962, 7.595, 0.597], [9.209, 0.154, 8.543], [3.653, 5.406, 0.308], [2.174, 2.21, 6.03], [2.908, 4.789, 4.805], [7.392, 4.322, 4.174], [4.482, 6.987, 2.85], [3.631, 2.564, 1.495], [7.671, 9.741, 4.204], [7.295, 4.816, 8.467], [1.759, 8.498, 1.351], [6.086, 4.261, 1.653], [2.298, 1.601, 8.932], [8.788, 4.518, 0.774]]}}, "run_times": ["r²SCAN response to a field in our DFT code, 4 runs (95 to 100 atoms): 27 to 41 s each on one H100."]}